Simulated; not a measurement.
{"title": "Ag dissolved in Ta₂N", "series": ["Ag in conducting nitrides, between the sites", "Ag in conducting nitrides, on a metal's site", "Ag in conducting nitrides, on a non-metal's site", "Guests in Ta₂N, between the sites", "Guests in Ta₂N, on the N site", "Guests in Ta₂N, on the Ta site"], "method": "Plane-wave PAW DFT in our DFT code, in a neutral periodic cell of the ideal crystal, of fixed size, at 0 K, with no zero-point energy or spin–orbit coupling. The learned potential PET-OMat-S 1.0 proposed starting structures, and gives none of the values. r²SCAN relaxed them with quicker settings: a 2×2×2 k-mesh, a smearing of 0.2 eV, coarser grids, larger cores for a host's late metals, and plane waves that fade out around 390 eV. r²SCAN's energies are single points at those structures, on a 6×6×6 mesh (interpolated from a coarser one) with that cutoff at 510 eV and a search for lower electronic and magnetic states, and are extrapolated from a smearing of 0.1 eV to none. PBEsol, RPBE and optB86b-vdW gave single points on the coarse mesh, with spin only where r²SCAN has moments and with those structures stretched to each one's own lattice, and take r²SCAN's correction for the mesh. Tantalum has 13 valence electrons.", "definitions": "A solution energy is that of putting one guest atom in the crystal, and is positive where that costs energy. The guest comes from face-centred cubic Ag. A removed host atom goes to a reservoir at either of two limits. Each is where the host meets that pure element (body-centred cubic Ta; N₂ gas) or, if that comes first, where the other element's vacancies cost nothing. Each method has its own limits, which are named as in r²SCAN. These are outer bounds, which ignore antisites, the host's other compounds and any that the guest would form. A relaxation volume is by how much the defect would swell the crystal at a fixed shape (which the bulk modulus also assumes), from the cell's pressure. The strain energy is roughly what that swelling would take off the solution energy, and hasn't been taken off. A route's highest saddle includes the making of any vacancy, and so is its activation energy in equilibrium, along its easiest direction. Routes and sites that aren't listed aren't compared, and may be lower.", "known_errors": "These solution energies haven't been checked against measurements. Interstitials' barriers in compounds haven't been checked against measurements. In compounds, activation energies were on average 51% off the measured ones, and 9 of 10 were too high. That misses our mark for the values. In tests, a final mesh 1.6 times as dense moved 9 solution energies by 0.03 eV on average (0.9% of their size, and 0.06 eV at most). Cells of twice the size moved 15 solution energies by 0.05 eV on average (1.4% of their size, and 0.19 eV at most). VASP in our DFT code's place moved 9 solution energies by 0.01 eV on average (0.3% of their size, and 0.03 eV at most).", "host": {"name": "Ta₂N", "structure": "ε-Fe₂N type, a hexagonal metal with half its octahedral holes filled", "space_group": "P-31m (162)", "r²SCAN lattice constants, Å": [5.29, 5.29, 4.931], "r²SCAN bulk modulus, GPa": 298, "supercell": "108 sites, at least 11.67 Å from their images", "formation energy, eV per atom": {"r²SCAN": -1.03, "PBEsol": -1.06, "RPBE": -0.78, "optB86b-vdW": -1.03}, "r²SCAN mean Bader charges, e": {"Ta": 0.93, "N": -1.86}, "r²SCAN chemical potentials, in eV from the pure elements'": {"Ta-rich": {"Ta": 0.0, "N": -3.09}, "N-rich": {"Ta": -1.54, "N": 0.0}}}, "sites": {"on the Ta site": {"solution energy, eV": {"against pure Ta": {"r²SCAN": 3.38, "PBEsol": 3.35, "RPBE": 3.19, "optB86b-vdW": 3.29}, "Ta-rich": {"r²SCAN": 3.38, "PBEsol": 3.35, "RPBE": 3.19, "optB86b-vdW": 3.29}, "N-rich": {"r²SCAN": 1.84, "PBEsol": 1.76, "RPBE": 2.02, "optB86b-vdW": 1.74}}, "agreement": "r²SCAN, PBEsol, RPBE and optB86b-vdW put its value against pure Ta from 3.19 to 3.38 eV, a spread of 6% of r²SCAN's value.", "in r²SCAN": {"guest's nearest atoms' distances, Å": {"N": [2.35, 2.4, 2.4], "Ta": [2.81, 2.85, 2.85, 2.9, 2.9]}, "guest's Bader charge, e": -0.23, "guest's Bader volume, Å³": 16.1, "guest's moment, μB": 0.0, "relaxation volume, Å³": 2.6, "those distances in the perfect crystal, Å": {"N": [2.14, 2.16, 2.16]}, "guest's distance from the site, Å": 0.32, "largest move of a host atom, Å": 0.19, "strain energy of the fixed cell, eV": 0.0, "atoms around the guest (x y z from it, Å)": "N 2.09 0.00 1.07; N -0.74 -1.63 -1.59; N -0.74 1.63 -1.59; Ta -1.66 0.00 2.27; Ta 1.08 -1.52 2.16; Ta 1.08 1.52 2.16; Ta -2.43 -1.54 -0.29; Ta -2.43 1.55 -0.29; Ta 0.17 -3.05 -0.28; Ta 0.17 3.05 -0.28; Ta -1.60 0.00 -2.70; Ta 2.81 -1.51 -0.23; Ta 2.81 1.51 -0.23; Ta 1.00 -1.54 -2.78; Ta 1.00 1.54 -2.78; N -3.32 0.00 0.94"}}, "on the N site": {"solution energy, eV": {"against pure N": {"r²SCAN": 9.63, "PBEsol": 9.68, "RPBE": 8.74, "optB86b-vdW": 9.51}, "Ta-rich": {"r²SCAN": 6.55, "PBEsol": 6.51, "RPBE": 6.39, "optB86b-vdW": 6.41}, "N-rich": {"r²SCAN": 9.63, "PBEsol": 9.68, "RPBE": 8.74, "optB86b-vdW": 9.51}}, "agreement": "r²SCAN, PBEsol, RPBE and optB86b-vdW put its value against pure N from 8.74 to 9.68 eV, a spread of 10% of r²SCAN's value.", "in r²SCAN": {"guest's nearest atoms' distances, Å": {"Ta": [2.5, 2.5, 2.5, 2.5, 2.5, 2.5], "N": [3.15, 3.15, 3.16]}, "guest's Bader charge, e": -1.43, "guest's Bader volume, Å³": 19.0, "guest's moment, μB": 0.0, "relaxation volume, Å³": 21.5, "those distances in the perfect crystal, Å": {"Ta": [2.16, 2.16, 2.16, 2.16, 2.16, 2.16]}, "guest's distance from the site, Å": 0.01, "largest move of a host atom, Å": 0.39, "strain energy of the fixed cell, eV": 0.3, "atoms around the guest (x y z from it, Å)": "Ta 0.84 1.85 1.44; Ta -0.85 1.85 -1.44; Ta 2.03 -0.20 -1.44; Ta 1.18 -1.67 1.44; Ta -1.19 -1.67 -1.44; Ta -2.03 -0.20 1.44; N -0.01 3.15 0.00; N 2.72 -1.58 0.00; N -2.73 -1.58 0.00", "each Wyckoff site's energy over the lowest, with the quicker settings, eV": [["1a", 0.42], ["2d", 0.0]]}}, "added, as an interstitial": {"solution energy, eV": {"r²SCAN": 7.93, "PBEsol": 7.73, "RPBE": 7.72, "optB86b-vdW": 7.51}, "agreement": "r²SCAN, PBEsol, RPBE and optB86b-vdW put it from 7.51 to 7.93 eV, a spread of 5% of r²SCAN's value.", "in r²SCAN": {"form": "The guest lies off the sites, 2.16 Å from the nearest.", "guest's nearest atoms' distances, Å": {"Ta": [2.47, 2.47, 2.47, 2.47, 2.47, 2.47], "N": [2.59, 2.6, 3.04, 3.04, 3.05, 3.05, 3.05, 3.05]}, "guest's Bader charge, e": -0.81, "guest's Bader volume, Å³": 15.3, "guest's moment, μB": 0.0, "relaxation volume, Å³": 17.5, "atoms around the guest (x y z from it, Å)": "Ta 0.99 -1.72 1.46; Ta -1.00 -1.72 -1.47; Ta -1.99 0.01 1.46; Ta 0.99 1.73 1.46; Ta 1.99 0.01 -1.47; Ta -0.99 1.72 -1.47; N 0.00 0.00 2.59; N 0.00 0.00 -2.60; N 0.00 -3.04 0.00; N 2.64 -1.52 0.00; N -2.64 -1.52 0.00; N 2.64 1.53 0.00; N -2.64 1.53 0.00; N 0.00 3.05 0.00", "strain energy of the fixed cell, eV": 0.2}}}, "compared": {"Ta-rich": {"lowest of these sites": {"r²SCAN": "Ta site", "PBEsol": "Ta site", "RPBE": "Ta site", "optB86b-vdW": "Ta site"}, "each route's highest saddle over the guest on its lowest site, eV": {"as an interstitial": {"r²SCAN": 5.85, "PBEsol": 5.64, "RPBE": 5.74, "optB86b-vdW": 5.49}, "by Ta vacancies": {"r²SCAN": 6.17, "PBEsol": 6.44, "RPBE": 5.67, "optB86b-vdW": 6.19}}, "lowest of these routes": {"r²SCAN": "as an interstitial", "PBEsol": "as an interstitial", "RPBE": "by Ta vacancies", "optB86b-vdW": "as an interstitial"}}, "N-rich": {"lowest of these sites": {"r²SCAN": "Ta site", "PBEsol": "Ta site", "RPBE": "Ta site", "optB86b-vdW": "Ta site"}, "each route's highest saddle over the guest on its lowest site, eV": {"as an interstitial": {"r²SCAN": 7.4, "PBEsol": 7.23, "RPBE": 6.92, "optB86b-vdW": 7.04}, "by Ta vacancies": {"r²SCAN": 4.63, "PBEsol": 4.85, "RPBE": 4.49, "optB86b-vdW": 4.64}}, "lowest of these routes": {"r²SCAN": "by Ta vacancies", "PBEsol": "by Ta vacancies", "RPBE": "by Ta vacancies", "optB86b-vdW": "by Ta vacancies"}}}, "run_times": ["r²SCAN relaxation of the perfect supercell, in our DFT code (108 atoms): 62 s on 16 vCPUs (AMD EPYC).", "r²SCAN single points at the full cutoff, on the fine mesh with a search for lower electronic states, and on the coarse mesh, in our DFT code, 7 runs (108 to 109 atoms): 356 to 736 s each on 32 vCPUs (AMD EPYC, Intel Xeon).", "single points in PBEsol, RPBE, optB86b-vdW, in our DFT code, 4 runs (108 to 109 atoms): 112 to 867 s each on 8 vCPUs (AMD EPYC, Intel Xeon).", "relaxations of a reference crystal or molecule in each functional, in our DFT code, 8 runs (1 to 9 atoms): 5 to 60 s each on 8 vCPUs (AMD EPYC).", "a search for single sites' forms with the learned potential PET-OMat-S 1.0, which only proposes structures, 2 runs (108 atoms): 115 to 326 s each on 4 vCPUs (AMD EPYC).", "r²SCAN relaxations of one site, in our DFT code, 2 runs (108 atoms): 113 to 659 s each on 8 vCPUs (AMD EPYC).", "a search for forms and paths with the learned potential PET-OMat-S 1.0, which only proposes structures (109 atoms): 2,340 s on 8 vCPUs (AMD EPYC).", "a stretch of the search for the lowest path, which is many r²SCAN relaxations and elastic bands, in our DFT code, 3 runs (109 atoms): 567 to 3,032 s each on 16 vCPUs (AMD EPYC).", "single points in HSE06, in our DFT code (109 atoms): 53 s on one H200."]}